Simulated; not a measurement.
{"formula": "Rb4Ge(P2S6)2", "space_group": "C2/c", "property": "band gap", "method": {"name": "HSE06, without phonons or spin–orbit coupling, but for the values that name the coupling", "program": "dft", "known_error": "In our tests on 150 semiconductors to which it gave 1 to 4 eV, HSE06 missed the measured gap by 0.3 eV on average, and was up to about 1 eV too narrow in ionic ones."}, "notes": ["HSE06's band edges were sought on its k-mesh, at points where the ground state's bands lie at or near their edges, and where its own levels pointed to a narrower gap. So a place that symmetry doesn't fix is usually taken from those bands, and is only rough.", "Coordinates of k are in the reciprocal axes of the conventional cell."], "structure": {"cell": {"a": 12.175, "b": 7.989, "c": 23.532, "beta": 100.16}, "sites": [["Rb", "8f", 0.0913, 0.0756, 0.1874], ["Rb", "8f", 0.1873, 0.4783, 0.5479], ["Ge", "4e", 0, 0.5268, 0.25], ["P", "8f", 0.0913, 0.2959, 0.8726], ["P", "8f", 0.1483, 0.4357, 0.3843], ["S", "8f", 0.0442, 0.2997, 0.4204], ["S", "8f", 0.0693, 0.3414, 0.6809], ["S", "8f", 0.0705, 0.2141, 0.9484], ["S", "8f", 0.1425, 0.3686, 0.2936], ["S", "8f", 0.1843, 0.1656, 0.8267], ["S", "8f", 0.1938, 0.0624, 0.5779]], "relaxed_in": "r²SCAN+rVV10", "starting_structure": "a measured one from the Crystallography Open Database"}, "values": {"band_gap_eV": 3.16, "gap_type": "indirect", "valence_top_at": "near k = (0.48, 0, −0.48)", "conduction_bottom_at": "near k = (0, 0.08, 0)", "least_direct_gap_eV": 3.2, "least_direct_gap_at": "Γ", "band_gap_with_spin_orbit_eV": 3.16}, "measured": ["Measured on Rb4GeP4S12 (monoclinic): band gap 3.0 eV."], "ground_state": {"method": "r²SCAN+rVV10", "program": "dft", "energy_above_hull_meV_per_atom": 0, "band_gap_eV": 2.44, "magnetic_order": "none"}, "notes_on_the_results": {"notes": ["At their nearest, the two edges' k-points lie 0.27 Å⁻¹ apart.", "Spin–orbit coupling doesn't change the gap in r²SCAN on this structure, and so is taken not to change HSE06's."]}, "run_times": {"this_property": ["HSE06 single point with band energies (42 atoms, 9 k-points, bands at 7 k-points): 42 s on 32 vCPUs (AMD EPYC).", "r²SCAN single point, 2 runs (42 atoms): 6 s (12 k-points) and 11 s (36 k-points) on 16 vCPUs (AMD EPYC).", "r²SCAN single point with band energies, 2 runs (42 atoms, 12 k-points): 16 s (bands at 15 k-points) and 19 s (bands at 37 k-points) on 16 vCPUs (AMD EPYC).", "r²SCAN+SOC single point with band energies (42 atoms, 12 k-points, with a search for the band edges over many further k-points): 44 s on 16 vCPUs (AMD EPYC).", "Together these used 48 vCPU-minutes.", "Of these, the runs added for a study of the band edges with spin–orbit coupling (methods run: r²SCAN, r²SCAN+SOC) used 26 vCPU-minutes.", "A calculation may also rest on runs that weren't added for it."]}}